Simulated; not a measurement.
{"formula": "LaSb", "space_group": "P4/mmm", "property": "plasma frequency and Fermi velocity", "method": {"name": "r²SCAN+rVV10", "program": "The DFT code and BoltzTraP2 26.3.1", "known_error": "In our tests on 28 metals, its plasma frequencies missed the measured ones by 13% in the median and were mostly too high, most of all in the magnets Fe and FeSn, at 1.7 and 2.6 times the measured."}, "notes": ["BoltzTraP2 interpolated the bands from 1950 irreducible k-points. The sums over the Fermi surface are at 300 K, without spin–orbit coupling. The plasma frequency is Drude's, unscreened. All electrons are taken to have one mean free path λ, which isn't calculated. Correlations that make electrons heavier are left out."], "values": {"plasma_frequency_eV": 3.56, "rms_fermi_velocity_1e5_m_per_s": 7.06, "resistivity_times_mean_free_path_1e-16_ohm_m2": 29.3, "lowest_plasma_frequency_eV": 2.33, "highest_plasma_frequency_eV": 5.22, "resistivity_times_mean_free_path_along_best_axis_1e-16_ohm_m2": 15.1, "resistivity_times_mean_free_path_along_worst_axis_1e-16_ohm_m2": 55.8}, "structure": {"cell": {"a": 4.174, "c": 3.442}, "sites": [["La", "1a", 0, 0, 0], ["Sb", "1d", 0.5, 0.5, 0.5]], "relaxed_in": "r²SCAN+rVV10", "starting_structure": "a calculated one from the Materials Project"}, "ground_state": {"method": "r²SCAN+rVV10", "program": "dft", "energy_above_hull_meV_per_atom": 285, "magnetic_order": "none"}, "notes_on_the_results": {"notes": ["The plasma frequency is 2.33 eV in the ab plane and 5.22 along c, with a root mean square of 3.56. On their own k-mesh, these sums have 0.29 states per eV and atom at the Fermi level.", "The resistivity times λ is 55.8 × 10⁻¹⁶ Ω m² in the ab plane and 15.1 along c, with a harmonic mean of 29.3.", "The remaining notes are on the crystal's structure and ground state.", "The crystal lies 285 meV per atom above another structure of this formula, a measured one (COD 1537613) in space group Fm-3m."]}, "run_times": {"this_property": ["r²SCAN+rVV10 single point with band energies, 6 runs (2 atoms, 700 k-points): from 8 s (bands at 320 k-points) to 11 s (bands at 774 k-points) on 4 vCPUs (AMD EPYC), summing to 58 s.", "r²SCAN+rVV10 single point with band energies (2 atoms, 700 k-points, bands at 1,950 k-points): 7 s on 16 vCPUs (AMD EPYC).", "BoltzTraP2, band interpolation and Boltzmann transport, 4 runs (2 atoms, 2 bands): from 5 s (125 irreducible k-points) to 26 s (1,950 irreducible k-points) on 4 vCPUs (Intel Xeon), summing to 44 s.", "Together these used 8.7 vCPU-minutes."]}}